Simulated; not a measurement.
{"subject": "Diffusion of one Cu adatom on Co(0001) with Ag in a quarter of its top layer", "series": ["Adatoms on Co(0001) with Ag in a quarter of its top layer, in which the adatom changes", "Cu adatoms on Co(0001), with a solute in a quarter of its top layer, in which the solute changes"], "substrate": "The cell has Ag₄Co₆₀ and one adatom, in 10.06 × 10.06 Å at 60°, and is 22.0 Å high. It was cut from the hcp crystal (a = 2.516 Å in RPBE, and r²SCAN+rVV10's c/a of 1.626), with close-packed rows along x, and its lowest 32 atoms are held. The added element's arrangement is a chosen model, p(2×2), and wasn't compared with others, such as mixed, clustered or misfitted ones. In RPBE the slab's moments of over 0.3 μB are all parallel. The clean slab was relaxed in each semilocal method, also from one random shake, which found nothing lower by over 0.02 eV. No other reconstruction was tried, whatever the real face does.", "method": {"RPBE": "Plane-wave PAW in the DFT code, with a cutoff of 420 eV (the middle of a smooth one), 3 × 3 k-points centred on Γ, Gaussian smearing of 0.15 eV extrapolated to zero, and a dipole correction. Spin is collinear, with a free moment. Each site and saddle is converged to 0.03 eV/Å on DFT's own forces, and each saddle's DFT curvature along its path is negative or nearly zero, unless a doubt says otherwise. Forces had an SCF tolerance of 1e-6 eV an atom, which is looser than the default. Each energy had the default, and the program's search for lower electronic states. In a magnetic slab that search keeps the order of the slab's moments.", "r²SCAN+rVV10": "Converged in the same way at its own lattice constant (-2.1%), with a cutoff of 510 eV. Its points began at RPBE's, and it had no search of its own for other sites or paths.", "search": "The learned potential PET-OMat-S v1.0.0, corrected to this case's 11 RPBE points, proposed the structures. From 9 unlike places it found 2 sites and traced 1 path between sites, and 5 exchanges with one surface atom, of which DFT followed the lowest if it came within about 0.6 eV of the hops. Every energy here is DFT's, but which sites a saddle joins, and the stability of each point in other directions, rest on that corrected potential. An exchange that DFT didn't follow can still end far below the adatom's lowest site.", "left_out": "The energies have no zero-point or thermal part, and no spin–orbit coupling. The cell is neutral, and the surface has no defects but those named."}, "known_errors": ["No measurement on a strained, capped, alloyed or partly covered metal was compared. Against 87 measured barriers on flat faces, mostly of metals, r²SCAN+rVV10's median error is 26% (0.08 eV), more often too high than too low, which misses our mark of 20%. Between cases that share an adatom or a substrate and differ by over 0.1 eV, it has the right order in 169 of 186 pairs, with a mean error of 47% of the mean difference. The measurements have errors too, and those of different laboratories sometimes differ severalfold. On the 67 that all three have, the median errors are 25% in r²SCAN+rVV10, 26% in PBEsol and 19% in RPBE.", "Against 26 measured adsorption energies of metal atoms, nearly all on metals, r²SCAN+rVV10's median error is 26% (0.53 eV; always guessing the measured median gives 15%), and it binds too strongly in 21. That misses our mark of 10%.", "A harder search from other starts, begun on another potential, was made for 24 random cases of this sort. It changed none of 31 barriers by over 0.03 eV, and 2 more had a value in only one of the searches. Rearranged structures are only met by chance, and it met one over 0.1 eV below the usual search's lowest in 1 of those cases. In one its lowest site was 1.6 eV (20%) higher.", "In 15 random cases on flat metals, two more layers with a finer k-mesh and more vacuum changed barriers by a mean of 0.01 eV (2% of their mean size) and at most 0.03 eV, and adsorption energies by a mean of 0.04 eV (1% or less of their mean size) and at most 0.14 eV. In 1 case the larger cell gave no barrier. In one more the two cells' lowest sites were unlike structures, 2.8 eV apart.", "In 11 random cases on flat metals, a wider cell changed barriers by a mean of 0.01 eV (3% of their mean size) and at most 0.07 eV, and adsorption energies by a mean of 0.04 eV (1% of their mean size) and at most 0.11 eV. In one more the two cells' lowest sites were unlike structures, 1.1 eV apart."], "meanings": "An adsorption energy is from the clean slab and the free atom, and is negative where the atom binds. A barrier for hopping is the highest saddle on the lowest route that was found from the adatom's lowest site to a copy of it, less that site's energy. A structure counts as rearranged, and not as a site, if an atom of the slab has left its place, or if the adatom lies over 2 Å below where it would touch the slab from above (by covalent radii).", "energies_eV": {"barrier for hopping, in the easiest direction": {"RPBE": 0.394, "r²SCAN+rVV10": 0.438}, "adsorption energy": {"RPBE": -2.795, "r²SCAN+rVV10": -3.732}}, "rates_per_second": {"about": "At 25, 100, 250 and 400 °C, for crossing one copy of that saddle from the site that its barrier counts from, by transition-state theory with no tunnelling or recrossing. Every method takes RPBE's prefactors, which treat the adatom alone, on a held slab, as a quantum harmonic oscillator. The prefactors haven't been checked against measurements, and an error of 0.1 eV in a barrier changes a rate 49-fold at 25 °C and 5.6-fold at 400 °C.", "hopping, in the easiest direction": {"prefactor": "2.1e12, 2.1e12, 2.1e12, 2.1e12 (from vibrations of 2.3, 2.3 and 5.1 THz at the site, and 2.4 and 5.3 THz across the saddle)", "RPBE": "4.7e5, 1.0e7, 3.4e8, 2.4e9", "r²SCAN+rVV10": "8.4e4, 2.6e6, 1.3e8, 1.1e9"}}, "routes_in_RPBE": {"barrier for hopping, in the easiest direction": "Routes of this height span the whole plane. On the corrected potential one of them has 2 moves, of 2.9 and 2.9 Å, and advances by (-2.5, 4.3) Å."}, "sites_and_saddles_in_RPBE": {"lowest site": {"place": "an hcp hollow (above an atom of the second layer)", "nearest_neighbours_A": "3 Co at 2.46, 1 Ag at 3.04, 2 Ag at 3.05", "height_over_the_clean_slab's_outermost_atom_A": 1.16, "most_displaced_atom_of_the_slab": "Ag, by 0.16 Å", "adatom's_Bader_charge_e": -0.02, "adatom's_Hirshfeld_moment_muB_along_the_top_layer's": 0.06, "change_in_the_work_function_eV": -0.3, "atoms_around_the_adatom_A": "Cu 0.00 0.00 0.00; Co 1.28 -0.74 -1.97; Co 0.00 1.48 -1.97; Co -1.28 -0.74 -1.97; Ag 2.49 1.44 -1.00; Ag 0.00 -2.88 -1.00; Ag -2.49 1.44 -1.00; Co 0.00 0.00 -3.94"}, "saddle of the hop": {"energy_over_the_lowest_site_eV": 0.394, "place": "the site atop an atom", "nearest_neighbours_A": "1 Co at 2.29, 2 Ag at 2.76", "height_over_the_clean_slab's_outermost_atom_A": 1.36, "most_displaced_atom_of_the_slab": "Ag, by 0.18 Å", "adatom's_Bader_charge_e": 0.05, "adatom's_Hirshfeld_moment_muB_along_the_top_layer's": 0.03, "change_in_the_work_function_eV": -0.32, "adatom's_rough_share_of_the_motion_along_the_path": 0.96, "atoms_around_the_adatom_A": "Cu 0.00 0.00 0.00; Co 0.00 0.00 -2.29; Ag -2.50 0.00 -1.18; Ag 2.50 0.00 -1.18; Co 1.26 2.15 -2.14; Co -1.26 2.15 -2.14; Co 1.26 -2.15 -2.14; Co -1.26 -2.15 -2.14"}, "other site 1": {"energy_over_the_lowest_site_eV": 0.004, "place": "an fcc hollow (above no atom of the second layer)", "nearest_neighbours_A": "3 Co at 2.47, 3 Ag at 3.05", "height_over_the_clean_slab's_outermost_atom_A": 1.17, "most_displaced_atom_of_the_slab": "Ag, by 0.16 Å", "adatom's_Bader_charge_e": -0.01, "adatom's_Hirshfeld_moment_muB_along_the_top_layer's": 0.04, "change_in_the_work_function_eV": -0.29, "atoms_around_the_adatom_A": "Cu 0.00 0.00 0.00; Co 0.00 -1.48 -1.98; Co 1.28 0.74 -1.98; Co -1.28 0.74 -1.98; Ag 2.49 -1.44 -1.01; Ag -2.49 -1.44 -1.01; Ag 0.00 2.88 -1.01; Co 1.28 -0.74 -3.91; Co -1.28 -0.74 -3.91; Co 0.00 1.48 -3.91"}}, "clean_surface": {"work_function_eV": {"RPBE": 4.64, "r²SCAN+rVV10": 4.97}, "top_layer's_d_band_centre_from_the_Fermi_level_eV": {"RPBE": {"Ag": -4.03}}, "largest_Hirshfeld_moment_of_an_atom_muB": {"RPBE": 1.77, "r²SCAN+rVV10": 1.92}}, "free_atom": {"moment_muB": {"RPBE": 1.0, "r²SCAN+rVV10": 1.0}}, "run_times": ["r²SCAN+rVV10 relaxation of a bulk metal in the DFT code (2 atoms): 14 s on 8 vCPUs (AMD EPYC).", "r²SCAN+rVV10 relaxation of a clean slab (64 atoms): 391 s on 16 vCPUs (AMD EPYC).", "RPBE relaxation of a bulk metal in the DFT code (2 atoms): 13 s on 8 vCPUs (AMD EPYC).", "RPBE relaxation of a clean slab, 2 runs (64 atoms): 52 to 230 s each on 16 vCPUs (AMD EPYC).", "search for sites and paths on the learned potential PET-OMat-S v1.0.0 (65 atoms): 108 s on 8 vCPUs (Intel Xeon).", "RPBE single points that steer the search in the DFT code, 4 runs (65 atoms): 129 to 356 s each on 16 vCPUs (Intel Xeon).", "search for sites and paths on the learned potential PET-OMat-S v1.0.0, corrected to the DFT points so far, 2 runs (65 atoms): 84 to 234 s each on 8 vCPUs (AMD EPYC, Intel Xeon).", "RPBE points that settle a minimum, and its search for lower states, in the DFT code, 2 runs (65 atoms): 254 to 288 s each on 16 vCPUs (Intel Xeon, Intel Xeon 6975P-C).", "RPBE points that settle a saddle, and its search for lower states, in the DFT code (65 atoms): 298 s on 16 vCPUs (AMD EPYC).", "RPBE single point of a clean slab, with the search for lower states, in the DFT code (64 atoms): 365 s on 16 vCPUs (AMD EPYC 9755).", "RPBE states of a free atom in the DFT code (1 atoms): 11 s on 8 vCPUs (AMD EPYC).", "RPBE single points for the adatom's vibrations in the DFT code, 2 runs (65 atoms): 384 to 672 s each on 16 vCPUs (Intel Xeon).", "r²SCAN+rVV10 single point of a clean slab, with the search for lower states, in the DFT code (64 atoms): 960 s on 16 vCPUs (Intel Xeon).", "r²SCAN+rVV10 states of a free atom in the DFT code (1 atoms): 30 s on 8 vCPUs (AMD EPYC).", "r²SCAN+rVV10 points that settle a minimum, and its search for lower states, in the DFT code, 2 runs (65 atoms): 539 to 599 s each on 16 vCPUs (AMD EPYC, Intel Xeon).", "r²SCAN+rVV10 points that settle a saddle, and its search for lower states, in the DFT code (65 atoms): 711 s on 16 vCPUs (AMD EPYC)."]}